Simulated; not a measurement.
{"formula": "CsTlSb", "space_group": "P-1", "property": "band gap", "method": {"name": "HSE06, without phonons or spin–orbit coupling, but for the values that name the coupling", "program": "dft", "known_error": "In our tests on 27 semiconductors to which it gave under 1 eV, HSE06 missed the measured gap by 0.2 eV on average."}, "notes": ["The change that spin–orbit coupling makes to the gap is from HSE06 made self-consistent with it.", "In our tests on 16 gaps under 4 eV, HSE06 with the coupling was 0.2 eV narrower than measured on average, and it can be 1 eV narrower in an ionic crystal.", "Coordinates of k are in the reciprocal axes of the conventional cell."], "caution": "Some of these results are doubtful; see the notes after them.", "structure": {"cell": {"a": 4.803, "b": 7.787, "c": 7.754, "alpha": 115.16, "beta": 107.07, "gamma": 92.05}, "sites": [["Cs", "2i", 0.1565, 0.1276, 0.3166], ["Tl", "2i", 0.1307, 0.5845, 0.2614], ["Sb", "2i", 0.4803, 0.6909, 0.0205]], "relaxed_in": "r²SCAN+rVV10", "starting_structure": "a calculated one from the Alexandria database"}, "values": {"band_gap_eV": 0.15, "gap_type": "direct", "valence_top_at": "zone-boundary point k = (0, 0.5, −0.5)", "conduction_bottom_at": "zone-boundary point k = (0, 0.5, −0.5)", "least_direct_gap_eV": 0.15, "band_gap_with_spin_orbit_eV": 0.21, "least_direct_gap_with_spin_orbit_eV": 0.21}, "ground_state": {"method": "r²SCAN+rVV10", "program": "dft", "energy_above_hull_meV_per_atom": 34, "band_gap_eV": 0.0, "band_gap_with_spin_orbit_eV": 0.0, "magnetic_order": "none"}, "notes_on_the_results": {"notes": ["In so narrow a gap the coupling may have inverted the bands, which this calculation doesn't check.", "The remaining notes are on the crystal's structure and ground state.", "The crystal lies 34 meV per atom above another structure of this formula, one built by analogy with a form of RbTlSb, in space group C2/m.", "The ground state's bands, in r²SCAN+rVV10, touch or overlap only slightly, and that functional can close a real gap."]}, "run_times": {"this_property": ["HSE06 single point with band energies, 8 runs (6 atoms): from 11 s (45 k-points, bands at 7 k-points) to 40 s (72 k-points, bands at 4 k-points) on 16 vCPUs (Intel Xeon), summing to 3.2 min.", "HSE06+SOC single point with band energies, 3 runs (6 atoms, 45 k-points): from 79 s to 4.2 min (both of those: bands at 7 k-points) on 16 vCPUs, summing to 7.8 min.", "Together these used 2.9 vCPU-hours."]}}